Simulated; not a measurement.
{"formula": "Rh4SiSb3", "space_group": "Pm", "property": "electric field gradients and quadrupole couplings", "method": {"name": "r²SCAN", "program": "dft", "known_error": "In our tests on 74 crystals, 83 quadrupole couplings of various elements lay typically 10% from the measured ones, and within 25% four times in five, though small ones can be far off."}, "notes": ["The gradients are for atoms at rest. Vzz is the tensor's principal value of largest size. A coupling is the size of eQVzz/h, for the isotope's tabulated quadrupole moment Q (Stone, IAEA, INDC(NDS)-0833, 2021). A site's number counts its element's sites in the structure's order.", "Spin–orbit coupling is left out, which can move the gradients at and beside Sb. In our tests it moved some heavy elements' by next to nothing, and Bi's in Bi₂Se₃ by over half."], "caution": "Some of these results are doubtful; see the notes after them.", "structure": {"cell": {"a": 5.825, "b": 3.773, "c": 6.364, "beta": 90.47}, "sites": [["Rh", "1a", 0, 0, 0], ["Rh", "1a", 0.4854, 0, 0.8687], ["Rh", "1b", 0.0049, 0.5, 0.366], ["Rh", "1b", 0.4778, 0.5, 0.4581], ["Si", "1a", 0.2849, 0, 0.2666], ["Sb", "1a", 0.789, 0, 0.5794], ["Sb", "1b", 0.1823, 0.5, 0.7656], ["Sb", "1b", 0.6766, 0.5, 0.0902]], "relaxed_in": "r²SCAN", "starting_structure": "a calculated one from the Open Quantum Materials Database"}, "values": {"sites": {"Rh1": {"Vzz_1e21_V_per_m2": -2.39, "asymmetry": 0.49}, "Rh2": {"Vzz_1e21_V_per_m2": 2.14, "asymmetry": 0.73}, "Rh3": {"Vzz_1e21_V_per_m2": -1.09, "asymmetry": 0.29}, "Rh4": {"Vzz_1e21_V_per_m2": -2.95, "asymmetry": 0.67}, "Si": {"Vzz_1e21_V_per_m2": 4.61, "asymmetry": 0.48}, "Sb1": {"Vzz_1e21_V_per_m2": 18.4, "asymmetry": 0.76, "Vzz_axis": "at 85° to its shortest bond (to Rh)", "isotope": "121Sb", "quadrupole_coupling_size_MHz": 242, "highest_NQR_line_MHz": 66.5}, "Sb2": {"Vzz_1e21_V_per_m2": 13.2, "asymmetry": 0.62, "Vzz_axis": "at 89° to its shortest bond (to Rh)", "isotope": "121Sb", "quadrupole_coupling_size_MHz": 174, "highest_NQR_line_MHz": 49.0}, "Sb3": {"Vzz_1e21_V_per_m2": -11.5, "asymmetry": 0.71, "Vzz_axis": "at 12° to its shortest bond (to Rh)", "isotope": "121Sb", "quadrupole_coupling_size_MHz": 152, "highest_NQR_line_MHz": 42.1}}}, "ground_state": {"method": "r²SCAN", "program": "dft", "energy_above_hull_meV_per_atom": 59, "magnetic_order": "none"}, "notes_on_the_results": {"notes": ["By Löwdin's projections, Sb1's p orbital along the axis of Vzz holds 1.00 electrons, and the two across it 1.11 each on average; Sb2's p orbital along the axis of Vzz holds 1.01 electrons, and the two across it 1.11 each on average; Sb3's p orbital along the axis of Vzz holds 1.12 electrons, and the two across it 1.04 each on average. These counts move charge from anions to cations, so they compare only between sites with like neighbours, and to about 0.03 electron. In our tests an imbalance of under 0.2 electron followed the gradient poorly.", "At Rh1, Rh2, Rh3, Rh4 and Si, a coarser mesh of k-points may change the gradient by up to a quarter, or by 0.04 × 10²¹ V/m² where it is small."]}, "run_times": {"this_property": ["r²SCAN single point with electric field gradients, 2 runs (8 atoms): 34 s (1,320 k-points) and 69 s (2,700 k-points) on 16 vCPUs (AMD EPYC).", "r²SCAN single point (8 atoms, 648 k-points): 26 s on 16 vCPUs (AMD EPYC).", "Together these used 34 vCPU-minutes."]}}